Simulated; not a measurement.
{"formula": "Sc2Hf2Co3", "space_group": "R-3m", "property": "magnetic ordering temperature, exchange couplings and magnons", "method": {"name": "r²SCAN linear response, with a classical Monte Carlo", "program": "The DFT code and UppASD 6.0.2"}, "notes": ["The spins are turned slightly, with all the electrons free to relax, and the energy is mapped on E = −Σ J e·e over pairs of unit vectors, so a positive J favours parallel spins.", "The Curie–Weiss temperature is much rougher than an ordering temperature, and can have the wrong sign where couplings compete.", "A coupling's neighbours are the number of such pairs that an atom of its first site has, on average.", "An element's sites are numbered as they come in the structure.", "The values leave out spin–orbit coupling.", "The remaining notes are on the crystal's structure and ground state.", "r²SCAN puts the magnetic metals Cr, Fe and Co too low in energy beside many of their compounds, so one that has been made can seem unstable, most of all where that element is among its competing phases.", "r²SCAN can give a metal moments that are too large, or that the real one lacks, and can choose the wrong order."], "caution": "Some of these results are doubtful; see the notes after them.", "values": {"neel_temperature_K": 191, "mean_field_temperature_K": 327, "curie_weiss_temperature_K": 141, "model_keeps_the_order": true, "magnon_bandwidth_meV": 407, "fastest_magnon_speed_km_per_s": 67, "slowest_magnon_speed_km_per_s": 21, "mean_spins_by_hirshfeld_partitioning_μB": {"Co1": 0.99, "Co2": 0.7}, "chief_couplings": [{"pair": "Co1–Co2", "distance_Å": 3.12, "neighbours": 6, "spins": "parallel", "J_meV": 20.3}, {"pair": "Co1–Co2", "distance_Å": 5.26, "neighbours": 2, "spins": "opposed", "J_meV": -5.3}, {"pair": "Co1–Co2", "distance_Å": 5.43, "neighbours": 6, "spins": "parallel", "J_meV": -3.6}, {"pair": "Co2–Co2", "distance_Å": 4.32, "neighbours": 3, "spins": "opposed", "J_meV": -5.9}, {"pair": "Co2–Co2", "distance_Å": 4.44, "neighbours": 6, "spins": "parallel", "J_meV": -4.4}, {"pair": "Co2–Co2", "distance_Å": 6.24, "neighbours": 3, "spins": "parallel", "J_meV": 4.3}]}, "structure": {"cell": {"a": 4.437, "c": 21.123}, "sites": [["Sc", "6c", 0, 0, 0.377], ["Hf", "6c", 0, 0, 0.1257], ["Co", "3a", 0, 0, 0], ["Co", "6c", 0, 0, 0.2489]], "relaxed_in": "r²SCAN", "starting_structure": "a calculated one from the Alexandria database"}, "ground_state": {"method": "r²SCAN", "program": "dft", "energy_above_hull_meV_per_atom": 152, "magnetic_order": "antiferromagnetic"}, "notes_on_the_results": {"notes": ["In this calculation it is a metal. The moments on Sc (0.38 μB) and Hf (0.26 μB) count as induced, and not as spins. Induced moments are by Hirshfeld's partitioning. The spins of Co1 and Co2 are given the atoms' own moments, by Hirshfeld's partitioning, since the DFT code's figure for the moment that turns with each is much smaller, or of the other sign. The magnons depend on that choice, and are rough.", "All of one atom's couplings add up to: Co1 +108, Co2 +69.9 meV. In such a sum each counts as positive where it favours this order. The model fades them out between 12 and 24 Å, and each sum is of the faded ones, though the chief couplings are given whole. In the model, parallel spins lie 26 meV per spin above this order, with the structure held.", "In the model this order is stable against every small turn, so no spiral, canting or other order lies lower.", "Moments this small change their size as they turn, which the model leaves out, so the temperatures may be wrong by a factor of two or more. Couplings that oppose this order cancel 37% of those that favour it. The Monte Carlo's figure is sensitive to errors in that share.", "The magnons are from linear spin-wave theory without anisotropy. The higher magnons would be broadened by the electrons' spin flips. The model holds these small moments at a fixed size, so its magnons may be far off.", "The response is on a k-mesh of 432 points, with a smearing of 0.1 eV.", "A metal's distant couplings converge slowly. In our test on 142 metals of up to 16 atoms, by the force theorem, a k-mesh 1.5 times as fine, with the couplings faded out by 36 Å, changed the mean-field temperature by a median 1%. It changed those stiffnesses and magnon speeds that we would give as values by a median 3%, and one in ten by over 14%, and it reversed the order's stability against small turns in 9 of the metals."]}, "run_times": {"this_property": ["r²SCAN single point (14 atoms, 100 k-points, spin-polarised, light settings): 17 s on 4 vCPUs (AMD EPYC).", "r²SCAN single point with exchange couplings (14 atoms, 432 k-points, spin-polarised): 22 min on 16 vCPUs (Intel Xeon).", "UppASD, classical Heisenberg Monte Carlo temperature scan with the model's ground state and spin waves (6 spins and 4,308 couplings per cell, supercells of some thousands of spins): 4.6 min on 4 vCPUs (AMD EPYC).", "Together these used 6.1 vCPU-hours."]}}